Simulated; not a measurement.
{"molecule": "CaF2", "what": "The cross section and rate for the ionisation of calcium difluoride by electrons, with its polarisability, in the gas", "formula": "CaF2", "about": "Each species is calculated as one molecule in vacuum, in its lowest form found. Molecules are chosen to fill series, and some have never been made.", "series": ["The ions of MF2, in the gas", "The ions of CaX2, in the gas"], "method": {"structure": "The lowest form found of the neutral, a singlet, from starts that the learned potential OrbMol-v2 proposed. It was relaxed in ωB97X-D3(BJ), in PySCF.", "cross_section": "The binary-encounter-Bethe (BEB) model of Kim and Rudd (Phys. Rev. A 50, 3954), a formula with no fitted constant, on the binding and kinetic energies of Hartree–Fock orbitals from PySCF 2.15.1. Those are in def2-TZVP. The level with the largest share (68%) of the orbital that ωB97X-D3(BJ)'s ion lacks is moved to ωB97M-V's vertical ionisation energy, as is any that lies above that, and the others keep Hartree–Fock's energies, which are often too deep. The rates depend strongly on those levels, so they're rougher than the peak. It's the total over all the ions that a collision gives, but leaves out excitation followed by autoionisation. Orbitals of like energies are listed together. Atoms beyond Ne have that basis uncontracted, and SBKJC core potentials, after Huo and Kim (Chem. Phys. Lett. 319, 576). Ionisation from those cores is left out.", "on_G₀W₀'s_levels": "The same sum, on ωB97X-D3(BJ)'s orbitals in that basis, with their binding energies from PySCF's G₀W₀ (density-fitted, by analytic continuation), and with no level moved. Each estimates a band of the photoelectron spectrum, without spin–orbit coupling, though beyond about 20 eV a real band often breaks up into satellites. Levels that DFT puts deeper than 40 eV only keep DFT's energies, and are marked so. A level's make-up is Löwdin's, in the free atoms' orbitals.", "dipole_and_polarisability": "ωB97M-V without its VV10 term, in PySCF, with all electrons in x2c-TZVPPall and diffuse functions. The polarisability is the electronic part alone, from the dipole in small static fields."}, "checks_against_measurements": ["On 13 measured peak cross sections of main-group molecules (etchants, CO2 and halides of Si, Ga, Ge and Sn), BEB on Hartree–Fock's levels is off by a mean of 1.54 Å² (20.6%), and it misses the limits that were set beforehand (20% in values, 50% in their differences, and 85% of those with the right sign). Its mean signed error is -9.8%, and its largest is 3.71 Å². Its differences between related molecules are 38% off, and 10 of the 11 that are clearly not zero have the right sign. On those 13, BEB on G₀W₀'s levels is off by 22.7%, and misses the limits too. On 7 more (alcohols, oxides of nitrogen and C2H2), which are too few to judge, the two are off by 12.5% and 20.6%, or 16.1% and 19.5% with a rough value for SiMe4.", "The rates, and the cross sections away from the peak, aren't checked.", "On 240 measured photoelectron bands up to 20 eV, of 50 small closed-shell molecules with no metal (matched in order), G₀W₀ is off by a mean of 0.24 eV (1.6%) and at most 1.0 eV, which passes the limit of 3% that was set beforehand. On 58 measured first bands of closed shells, many with heavy atoms, G₀W₀ is off by a mean of 0.15 eV (1.3%) and at most 0.5 eV, which passes the limit of 3% that was set beforehand. Radicals' aren't checked.", "On 16 measured polarisabilities (of hydrides, halides, three metallocenes and OsO4), ωB97M-V is off by a mean of 0.31 Å³ (3.6%), which passes the limit of 6% that was set beforehand, as do its trends. It had no case like this one, so this counts as unchecked."], "vertical_ionisation_energy_eV": {"ωB97M-V": 11.96, "PBE0-D3(BJ)": 11.42, "r²SCAN-D4": 11.03, "B2GP-PLYP-D3(BJ)": 11.96, "CCSD(T)": 12.3}, "Hartree–Fock_orbitals_[binding_eV,kinetic_eV,electrons]": [[14.1, 79.4, 6, "moved to the ionisation energy"], [14.4, 79.0, 4], [15.3, 79.2, 2], [38.7, 105.5, 4], [711.8, 1013.4, 4]], "BEB_cross_section_Å²": {"12 eV": 0.00577, "15 eV": 0.478, "20 eV": 1.59, "30 eV": 3.14, "50 eV": 4.57, "70 eV": 5.1, "100 eV": 5.24, "200 eV": 4.57, "500 eV": 2.91, "1000 eV": 1.83}, "its_peak": {"eV": 95, "Å²": 5.24}, "BEB_rate_coefficient_for_Maxwellian_electrons_m³_per_s": {"kT = 2 eV": {"value": 6.4e-17, "with_the_methods'_highest_and_lowest_ionisation_energies": [5.4e-17, 1.1e-16]}, "kT = 3 eV": {"value": 6.9e-16, "with_the_methods'_highest_and_lowest_ionisation_energies": [6.1e-16, 9.7e-16]}, "kT = 5 eV": {"value": 5.3e-15, "with_the_methods'_highest_and_lowest_ionisation_energies": [5e-15, 6.7e-15]}, "kT = 10 eV": {"value": 3.1e-14, "with_the_methods'_highest_and_lowest_ionisation_energies": [3e-14, 3.6e-14]}}, "on_G₀W₀'s_levels": {"G₀W₀_levels_[binding_eV,kinetic_eV,electrons,make-up]": [[12.6, 80.2, 8, "98% F 2p"], [12.8, 78.9, 2, "97% F 2p"], [13.5, 79.6, 2, "96% F 2p"], [33.6, 106.7, 4, "98% F 2s"], [670.3, 1012.9, 4, "100% F 1s", "DFT's"]], "BEB_cross_section_Å²": {"15 eV": 0.561, "20 eV": 1.75, "30 eV": 3.35, "50 eV": 4.87, "70 eV": 5.41, "100 eV": 5.54, "200 eV": 4.82, "500 eV": 3.07, "1000 eV": 1.92}, "its_peak": {"eV": 94, "Å²": 5.55}, "BEB_rate_coefficient_for_Maxwellian_electrons_m³_per_s": {"kT = 2 eV": 6.7e-17, "kT = 3 eV": 7.4e-16, "kT = 5 eV": 5.8e-15, "kT = 10 eV": 3.3e-14}, "agreement": "Its first level, at 12.49 eV, is 4% above ωB97M-V's vertical ionisation energy. Its peak is 6% above that on Hartree–Fock's levels, and its rate at kT = 3 eV is 7% above theirs."}, "in_ωB97M-V": {"dipole_moment_D": 3.45, "mean_polarisability_Å³": 3.3}, "atoms_in_ωB97X-D3(BJ)_Å": "Ca 0.000 0.000 0.000; F 1.954 0.253 0.412; F -1.713 0.546 -0.906", "run_times": ["ωB97X-D3(BJ) relaxations of a neutral species, with its vibrations, and its single points in four functionals and with spin–orbit coupling, and its ions at that structure, its Hartree–Fock orbitals and its dipole in small fields, in PySCF (3 atoms): 62 s on 4 vCPUs (AMD EPYC).", "ωB97X-D3(BJ) single points of a neutral and its cation, with the neutral's Hartree–Fock orbitals and G0W0 levels, in PySCF (3 atoms): 14 s on 4 vCPUs (AMD EPYC)."]}